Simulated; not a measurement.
{"step": "AlCpI2* → AlI2* + (Cp)*", "abbreviations": {"Cp": "cyclopentadienyl, C5H5"}, "face": "γ-TiAl(110)", "about": "Part of a network of reactions for the thermal atomic layer deposition of TiAl on itself. The slab was cut from the crystal at rev-vdW-DF2's lattice (a = 2.808, c = 4.064 Å), and is 8.4 Å thick, with its lowest 57% of atoms held and Al outermost. Its indices are those of the usual four-atom cell, whose a is √2 times that one. In rev-vdW-DF2 it had the lowest surface energy, by only 1 to 3%, of 8 endings of 5 low-index faces that aren't polar, each in its smallest cell, at chemical potentials midway between those of the film's equilibria with its two neighbouring solids. In rev-vdW-DF2's tests of this slab with Cl, CO and an adatom, a finer k-mesh than the energies' moved an energy of adsorption by up to 0.02 eV (1.3%), a wider cell (where the site was the same) by 0.02 eV (1.4%), and more held layers by 0.09 eV (6.0%), where the percentages are of those energies' mean size. The film is taken to be this form of the crystal, though it may grow in another, or be amorphous. The clean slab has no moment in rev-vdW-DF2, but r²SCAN+rVV10 has a magnetic state that is 5 meV an atom lower, which isn't used.", "method": "Plane-wave PAW DFT in our DFT code. rev-vdW-DF2 made the structures and vibrations, from starts that learned potentials proposed, and r²SCAN+rVV10, optB88-vdW and RPBE are single points on those structures. optB88-vdW is close kin to rev-vdW-DF2, so their agreement shows little, and RPBE has no dispersion, so it binds large fragments too weakly. A star marks what is adsorbed. Each fragment is alone in its cell on a clean face, where a film that grows is crowded and rough. Energies are electronic, with no zero-point energy unless they say so. The slab is Al48Ti36, with its lowest 48 atoms held, in a cell of 1.37 nm² by 27.5 Å, with a dipole correction. Its k-mesh is 2×2 shifted for structures and 3×3 for energies, which are extrapolated from a Gaussian smearing of 0.2 eV. Each energy had a search for lower electronic states. rev-vdW-DF2's also tested for a magnet, and the other methods have spin only where it found one. Wavenumbers are with the slab held still, so by the reduced mass the stretch of a bond to one of its atoms is too low, by up to about half where that atom is much the lighter. Reactants and products are each at their lowest found, and apart, from runs that aren't among those timed here. Free molecules and solids were relaxed in rev-vdW-DF2 too, in cells and meshes of their own, and each method has one cutoff for them and the slab. Atoms count as bonded within 1.22 times the sum of their covalent radii plus 0.1 Å, and hollows of different stacking aren't told apart.", "search": "The learned potential PET-MAD began 64 scans, and refined the lowest, which it also tried at 24 other places. Another learned potential climbed from 32 copies of the lowest tops. DFT tried 2 of the lowest paths, and a lower one may exist. Moves between sites and conformers are taken to be faster than the step. One calculator jumped between all these structures, which is the likely cause of any warning on its trajectory's energy.", "known_errors": ["Against 15 barriers of small molecules on Ru, Rh, Ir and NiAl, derived from measurements (three are those of functionals that match molecular beams, one of them RPBE), the mean absolute error was 0.41 eV (46% of the mean size) in rev-vdW-DF2, 0.50 (55%) in r²SCAN+rVV10, 0.35 (39%) in optB88-vdW and 0.16 (18%) in RPBE. On average rev-vdW-DF2 put the 7 from the gas 0.56 eV (77%) too low, the 5 splittings on the surface 0.29 eV (31%) too low and the 3 recombinations 0.28 eV (22%) too high. In rev-vdW-DF2, 29 differences between them of over 0.2 eV (0.87 on average) were 58% off, and 86% had the right sign. So rev-vdW-DF2 missed our pass mark (0.2 eV and 25%, with differences under 50% off and 85% right in sign). RPBE met it. Trends between faces are barely tested. No measured case had a halogen, a precursor or a large ligand, or was on Mo or a silicide.", "In all 26 whole reactions that were checked against tabulated enthalpies (of metal halides, carbonyls and RuO₄), all four methods put the way from the gaseous precursor to the film too far uphill, by a mean 1.6 to 1.9 eV a molecule (47% to 57% of the mean size). Their spread doesn't show this error, and how it's shared among the steps is unknown.", "A random 162 steps were searched again on PET-MAD alone, about three times as hard and from another seed. In rev-vdW-DF2 its top was over 0.1 eV lower (about 14% of a typical barrier) in 24, and that much higher in 11. Only 10 of the lower ones were converged saddles that lead to the products, and those were at most 0.5 eV lower.", "As a test of the program alone, VASP made r²SCAN+rVV10 single points on the same structures for 1099 steps of smaller fragments without spin. Its barriers differed from our DFT code's by a mean 0.004 eV (0.6% of their mean size), and by at most 0.03."], "outcome": "In DFT a rough band between a minimum of the reactants and one of the products showed no saddle above both, so the top is the highest minimum on it.", "top_above_the_reactants_eV": {"r²SCAN+rVV10": 0.86, "optB88-vdW": 0.61, "RPBE": 0.39}, "top_above_the_free_molecule_eV": {"r²SCAN+rVV10": -1.02, "optB88-vdW": -1.33, "RPBE": -0.18, "signs": "agree"}, "reaction_energy_eV": {"rev-vdW-DF2": -0.25, "r²SCAN+rVV10": -0.28, "optB88-vdW": -0.26, "RPBE": -0.48, "range": "0.23 eV, 72% of their mean size (0.03 eV without RPBE)", "signs": "agree"}, "rates": {"about": "By transition-state theory, at kT/h over the highest in free energy of the top and the two sides, with no tunnelling, diffusion or count of equivalent paths. Where two fragments meet, a constant is per site, and is to be multiplied by both coverages. The adsorbate's atoms vibrate harmonically on a rigid slab, with imaginary modes and those under 50 cm⁻¹ raised to that, which understates the entropy of what is loosely bound.", "°C": [200, 300, 400], "forward": {"rev-vdW-DF2_zero_point_change_to_the_top_eV": 0.03, "rev-vdW-DF2_prefactor_over_the_top_at_300_°C_per_s": "8.0e+13", "log10_rate_constant_per_s": {"rev-vdW-DF2": [5.7, 7.2, 8.3], "r²SCAN+rVV10": [4.4, 6.1, 7.4], "optB88-vdW": [7.0, 8.3, 9.2], "RPBE": [9.3, 10.2, 10.8], "range": [4.9, 4.1, 3.4], "range_without_RPBE": [2.6, 2.2, 1.8]}}, "backward": {"rev-vdW-DF2_zero_point_change_to_the_top_eV": 0.02, "rev-vdW-DF2_prefactor_over_the_top_at_300_°C_per_s": "4.2e+13", "log10_rate_constant_per_s": {"rev-vdW-DF2": [2.9, 4.8, 6.2], "r²SCAN+rVV10": [1.3, 3.5, 5.1], "optB88-vdW": [4.1, 5.8, 7.1], "RPBE": [4.1, 5.8, 7.0], "range": [2.8, 2.3, 2.0], "range_without_RPBE": [2.8, 2.3, 2.0]}}, "from_the_gas": {"about": "Of an ideal gas that is trapped at every collision, and then either leaves or takes this step, on 15 sites a nm².", "collisions_per_site_and_s_at_10_Pa": [4300.0, 3900.0, 3600.0], "log10_chance_per_collision": {"rev-vdW-DF2": [0.0, 0.0, 0.0], "r²SCAN+rVV10": [0.0, 0.0, 0.0], "optB88-vdW": [0.0, 0.0, 0.0], "RPBE": [-2.6, -2.6, -2.6], "range": [2.6, 2.6, 2.6], "range_without_RPBE": [0.0, 0.0, 0.0]}}}, "in_rev-vdW-DF2": {"apart": {"AlCpI2*": "Al to 4 Al and 1 Ti; C to 1 Al; I to 1 Al (×2)", "AlI2*": "Al to 4 Al and 1 Ti; I to 1 Al (×2)", "(Cp)*": "C to 1 Al (×2)"}, "along_the_path": {"before": {"eV_against_the_top_on_the_structures_mesh": 0.0, "parting_Al1–C8_Å": 2.16, "bonded": "Al to 1 Al; I to 1 Al (×2)"}, "top": {"eV_against_the_top_on_the_structures_mesh": 0.0, "parting_Al1–C8_Å": 2.16, "bonded": "Al to 1 Al; I to 1 Al (×2)"}, "after": {"eV_against_the_top_on_the_structures_mesh": -0.76, "parting_Al1–C8_Å": 3.3, "bonded": "Al to 4 Al and 1 Ti; C to 1 Al (×2); I to 1 Al (×2)"}}, "at_the_top": {"bonds_to_the_slab_Å": {"Al1–Al(s)": [2.6], "I12–Al(s)": [2.73], "I13–Al(s)": [2.69]}, "own_bonds_Å": {"Al1–C2": 2.43, "Al1–C4": 2.48, "C2–C4": 1.42, "Al1–C6": 2.32, "C4–C6": 1.41, "Al1–C8": 2.16, "C6–C8": 1.43, "Al1–C10": 2.25, "C2–C10": 1.42, "C8–C10": 1.43, "Al1–I12": 3.02, "Al1–I13": 3.15}, "bader_charges_e": {"Al1": 1.0, "C2": -0.17, "C4": -0.13, "C6": -0.2, "C8": -0.31, "C10": -0.24, "I12": -0.71, "I13": -0.71}, "work_function_eV": {"clean": 4.29, "with_it": 4.48}, "largest_move_of_a_slab_atom_Å": 0.21, "wavenumbers_cm-1": "18 22 26 35 44 50 61 78 79 99 112 161 177 212 428 580 590 771 779 804 834 837 870 881 1001 1002 1052 1054 1116 1245 1339 1347 1417 1425 3115 3127 3135 3144 3154", "structure_Å": "Al1 0.00 0.00 2.69; C2 -0.66 -2.14 3.63; H3 -0.36 -3.11 3.21; C4 -1.88 -1.46 3.39; H5 -2.67 -1.80 2.72; C6 -1.84 -0.23 4.07; H7 -2.61 0.54 4.06; C8 -0.59 -0.14 4.76; H9 -0.27 0.67 5.41; C10 0.14 -1.34 4.48; H11 1.13 -1.59 4.86; I12 3.01 0.26 2.87; I13 -0.34 3.13 2.86; Al(s) -0.49 0.05 0.13; Al(s) 3.42 0.10 0.18; Al(s) -0.53 2.91 0.18"}}, "notes": ["No barrier was sought between the gas and its adsorbed state."], "run_times": ["a search for a fragment's poses with the learned potential PET-MAD (97 atoms): 912 s on 16 vCPUs (AMD EPYC).", "a search for a step's saddles with the learned potential PET-MAD (97 atoms): 9,836 s on 16 vCPUs (Intel Xeon).", "rev-vdW-DF2 search for a saddle and its ends in our DFT code, with the learned potential PET-MAD choosing the steps (97 atoms): 1,421 s on 16 vCPUs (AMD EPYC).", "rev-vdW-DF2 relaxation of a slab in our DFT code (84 atoms): 24 s on 16 vCPUs (AMD EPYC).", "rev-vdW-DF2 single point on a slab in our DFT code, with a search for lower electronic states, 3 runs (84 to 97 atoms): 22 to 825 s each on 16 vCPUs (AMD EPYC, Intel Xeon).", "r²SCAN+rVV10 single point on a slab in our DFT code, with a search for lower electronic states, 2 runs (84 to 97 atoms): 122 to 271 s each on 16 vCPUs (AMD EPYC, Intel Xeon).", "optB88-vdW single point on a slab in our DFT code, with a search for lower electronic states, 2 runs (84 to 97 atoms): 37 to 51 s each on 16 vCPUs (AMD EPYC).", "RPBE single point on a slab in our DFT code, with a search for lower electronic states, 2 runs (84 to 97 atoms): 27 to 286 s each on 16 vCPUs (AMD EPYC, Intel Xeon).", "searches for saddles and their ends with a learned potential, and not DFT (97 atoms): 27 s on one shared H100.", "rev-vdW-DF2 force constants of an adsorbate by finite differences in our DFT code, 3 runs (97 atoms): 393 to 752 s each on 16 vCPUs (AMD EPYC, Intel Xeon)."]}